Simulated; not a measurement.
{"formula": "Rb3U2O7", "space_group": "Cmcm", "property": "electric field gradients and quadrupole couplings", "method": {"name": "r²SCAN+U (U = 1 eV on uranium)", "program": "dft", "known_error": "In our tests on 74 crystals, none a known magnet or with a U, 83 quadrupole couplings lay typically 10% from the measured ones, but small ones can be far off, and in four salts with nearly degenerate d orbitals Fe's Mössbauer splittings were mostly 1.6 to 3 times too large."}, "notes": ["The gradients are for atoms at rest. Vzz is the tensor's principal value of largest size. A coupling is the size of eQVzz/h, for the isotope's tabulated quadrupole moment Q (Stone, IAEA, INDC(NDS)-0833, 2021). A site's number counts its element's sites in the structure's order.", "Spin–orbit coupling is left out, which can move the gradients at and beside U. In our tests it moved some heavy elements' by next to nothing, and Bi's in Bi₂Se₃ by over half.", "The gradients are those of the magnetic state, whose order, uneven filling of the orbitals or slight distortion can give a site a gradient or an asymmetry that the structure's symmetry forbids. Where it makes a site's atoms differ, the largest is given. An NQR line leaves out the hyperfine field of that order, which would split it.", "The remaining notes are on the crystal's structure and ground state.", "The ground state's moments on uranium are the spins alone, without the orbital moments that spin–orbit coupling brings. The real moments on uranium, and their order, may be quite different, or they may vanish.", "In our tests on UO₂, CeO₂ and CeF₃, the gap in r²SCAN+U was about 1 to 3 eV too narrow (against the measured gaps in Chen and Kaltsoyannis, J. Phys. Chem. C 126, 11426, 2022; Lukens et al., Chemical Science, 2023; and Itoh et al., Journal of Luminescence, 2009).", "With spin–orbit coupling a gap in r²SCAN+U is usually too narrow, so it needn't be nearer the real one than the gap without.", "r²SCAN+U can choose the wrong magnetic order, or give one to a crystal that really has none.", "With a U, an order of the f orbitals can distort a crystal far more than it really does."], "caution": "The crystal's structure or ground state is in some doubt; see the notes after the results.", "values": {"sites": {"Rb1": {"Vzz_1e21_V_per_m2": -2.02, "asymmetry": 0.57, "Vzz_axis": "along b (towards a neighbouring O)", "isotope": "87Rb", "quadrupole_coupling_size_MHz": 6.53, "highest_NQR_line_MHz": 3.44}, "Rb2": {"Vzz_1e21_V_per_m2": -0.55, "asymmetry": 0.0, "Vzz_axis": "along b", "isotope": "87Rb", "quadrupole_coupling_size_MHz": 1.76, "highest_NQR_line_MHz": 0.882}, "Rb3": {"Vzz_1e21_V_per_m2": 1.01, "asymmetry": 0.72, "Vzz_axis": "along c (towards a neighbouring O)", "isotope": "87Rb", "quadrupole_coupling_size_MHz": 3.26, "highest_NQR_line_MHz": 1.77}, "U1": {"Vzz_1e21_V_per_m2": null}, "U2": {"Vzz_1e21_V_per_m2": null}, "O1": {"Vzz_1e21_V_per_m2": 1.5, "asymmetry": 0.03, "isotope": "17O", "quadrupole_coupling_size_MHz": 0.928, "highest_NQR_line_MHz": 0.278}, "O2": {"Vzz_1e21_V_per_m2": 3.57, "asymmetry": 0.0, "isotope": "17O", "quadrupole_coupling_size_MHz": 2.21, "highest_NQR_line_MHz": 0.663}, "O3": {"Vzz_1e21_V_per_m2": -0.29, "asymmetry": 0.2, "isotope": "17O", "quadrupole_coupling_size_MHz": 0.178, "highest_NQR_line_MHz": 0.053}, "O4": {"Vzz_1e21_V_per_m2": 2.13, "asymmetry": 0.71, "isotope": "17O", "quadrupole_coupling_size_MHz": 1.32, "highest_NQR_line_MHz": 0.366}}}, "structure": {"cell": {"a": 6.144, "b": 22.724, "c": 6.144}, "sites": [["Rb", "4c", 0, 0.0583, 0.25], ["Rb", "4c", 0, 0.25, 0.25], ["Rb", "4c", 0, 0.4414, 0.25], ["U", "4c", 0, 0.6554, 0.25], ["U", "4c", 0, 0.8458, 0.25], ["O", "4c", 0, 0.5698, 0.25], ["O", "4c", 0, 0.7472, 0.25], ["O", "4c", 0, 0.9323, 0.25], ["O", "16h", 0.2458, 0.344, 0.5039]], "relaxed_in": "r²SCAN+U (U = 1 eV on uranium)", "starting_structure": "a calculated one from the Alexandria database"}, "ground_state": {"method": "r²SCAN+U", "program": "dft", "energy_above_hull_meV_per_atom": 27, "magnetic_order": "ferromagnetic"}, "notes_on_the_results": {"notes": ["In 10²¹ V/m², Vzz comes out as +14.9 (asymmetry 0.04) at U1 and +3.35 (asymmetry 0.15) at U2. That isn't given as a value, since the f shell may be partly filled, and this calculation can't be relied on for which of its orbitals are filled.", "The remaining notes are on the crystal's structure and ground state.", "The crystal's relaxation began in space group I4/mmm with 12 atoms in the primitive cell, and didn't keep that symmetry.", "The electrons with a U may settle in several states, and this is the lowest that a search found in this cell."]}, "run_times": {"this_property": ["r²SCAN+U single point with electric field gradients (24 atoms, 100 k-points, spin-polarised): 56 s on 16 vCPUs (Intel Xeon)."]}}